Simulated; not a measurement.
{"formula": "TlBr", "space_group": "Pm-3m", "property": "sound speeds, the Debye temperature, and rough estimates of the thermal conductivity", "method": {"name": "Christoffel's equation for sound, starting from the crystal as relaxed in vdW-DF-cx", "program": "VASP 6.6.1", "run_in": "vdW-DF-cx", "by_quantity": ["Debye temperature, longitudinal speed of sound, transverse speed of sound: vdW-DF-cx, from the elastic constants"], "in_general": "The elastic constants, from strained cells in the ground state's own method, give the speeds and the Debye temperature. Cahill's model gives the conductivity of a glass, and Slack's formula a rough one for the crystal, with no scattering calculated and the anharmonicity guessed from Poisson's ratio. In our test on 51 measured crystals, with r²SCAN's elastic constants, Slack's was typically off by a factor of 2.6, either way. The ground state's own program gives the stresses. Our own scripts fit the elastic constants to them, and apply the published formulas."}, "structure": {"cell": {"a": 3.93}, "sites": [["Tl", "1a", 0, 0, 0], ["Br", "1b", 0.5, 0.5, 0.5]], "relaxed_in": "vdW-DF-cx", "starting_structure": "a measured one from the Crystallography Open Database"}, "values": {"longitudinal_sound_speed_of_a_polycrystal_in_km/s": 2.34, "shear_sound_speed_of_a_polycrystal_in_km/s": 1.24, "Debye_mean_of_the_sound_speeds_in_km/s": 1.39, "highest_sound_speed_in_any_direction_in_km/s": 2.36, "lowest_sound_speed_in_any_direction_in_km/s": 1.22, "acoustic_impedance_of_a_polycrystal_in_MRayl": 18.2, "Debye_temperature_from_the_elastic_constants_in_K": 133, "least_lattice_thermal_conductivity_at_300_K_by_Cahill's_model_in_W/(m_K)": 0.27, "lattice_thermal_conductivity_at_300_K_by_Slack's_formula_in_W/(m_K)": 2.1}, "notes_on_the_results": {"notes": ["Sound, from the elastic constants by VASP's vdW-DF-cx: in a polycrystal 2.34 km/s lengthwise and 1.24 in shear, from a bulk modulus of 26.3 GPa, a shear modulus of 12.0 GPa and a density of 7.77 g/cm³. Its acoustic impedance is 18.2 MRayl.", "The three waves' speeds in km/s are 2.36, 1.22 and 1.22 along a. Over all directions they range from 1.22 to 2.36.", "Debye temperature: 133 K, from a mean speed of 1.39 km/s, which is over the single crystal's directions and weights the slowest waves most.", "Cahill's model gives 0.27 W/(m K) at 300 K for the conductivity that its lattice would have as a glass, which is roughly the least that it could have.", "Slack's formula gives 2.1 W/(m K) at 300 K, for 2 atoms in the primitive cell and a Grüneisen parameter of 1.78, which is only guessed from Poisson's ratio, 0.30. No scattering of phonons was calculated."]}, "run_times": {"this_calculation": ["The learned potential PET-OMat, finite-difference Hessian to precondition DFT's relaxation, 2 runs (2 atoms): 1 s each on 4 vCPUs (AMD EPYC).", "VASP, vdW-DF-cx relaxation in a fixed cell for the elastic constants, 2 runs (2 atoms, 500 k-points, 1 step): 24 to 29 s each on 16 vCPUs.", "Together these used 14 vCPU-minutes."]}}